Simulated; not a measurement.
{"formula": "LiPa2Pt3", "space_group": "C2/m", "property": "relaxed structure and formation energy", "method": {"name": "r²SCAN", "program": "dft", "known_error": "On compounds of Pa to Cm in our tests, with or without rVV10, it missed over 50 measured formation enthalpies by 0.07 to 0.08 eV per atom and 147 volumes by 2.2% on average. Its competing phases and elements may have used any of our builds. Put on one zero, their energies agreed within 0.13 meV per atom in nine of ten, but about one magnetic run in fifty ended in another state."}, "notes": ["A learned potential took the relaxation's first steps, and DFT finished it. No distortion of lower symmetry was looked for, except any that an order of spins or orbitals brings, so the crystal may be unstable against one.", "The values with spin–orbit coupling rest on a further run, with no atom moved. All the others leave it out. With Pa to Cm we haven't tested the coupling's effect on the formation energy against measurement, and it can differ much between functionals and between programs.", "The hull is built from a list of measured and predicted phases of these elements, in the same method. Most of those were relaxed by a learned potential and then loosely by DFT, which in a few left the potential's cell as it was.", "In our tests the cohesive energies of 22 transition metals missed by 0.4 eV per atom on average, and a compound carries its elements' errors in proportion.", "In our tests the cohesive energies of Th to Cm missed by up to 1 eV per atom.", "The states at the Fermi level are averaged over about 0.1 eV.", "A label such as Pt1 counts that element's sites, in the structure's order.", "The formation energy is relative to bcc Li, tetragonal Pa and fcc Pt.", "Our list of phases has no other structure of this formula, so none was compared.", "Few compounds of Pa have been made, so a missing competing phase is likelier than usual.", "Protactinium has no stable isotope, so this crystal is radioactive.", "DFT can miss strong correlation in the 5f bands of protactinium, so the real states at the Fermi level may be quite different."], "structure": {"cell": {"a": 9.8, "b": 4.255, "c": 5.647, "beta": 98.03}, "sites": [["Li", "2a", 0, 0, 0], ["Pa", "4i", 0.3208, 0, 0.2762], ["Pt", "2c", 0, 0, 0.5], ["Pt", "4i", 0.3781, 0, 0.7911]], "relaxed_in": "r²SCAN", "before_relaxation": {"source": "a guess, made by putting other elements into another crystal's structure, and relaxing or resizing it with learned potentials", "space_group": "C2/m", "cell": {"a": 9.773, "b": 4.269, "c": 5.625, "beta": 97.77}, "sites": [["Li", "2a", 0, 0, 0], ["Pa", "4i", 0.3178, 0, 0.2785], ["Pt", "2c", 0, 0, 0.5], ["Pt", "4i", 0.3792, 0, 0.7968]]}}, "values": {"formation_energy_eV_per_atom": -0.971, "energy_above_hull_meV_per_atom": 0, "cohesive_energy_eV_per_atom": 6.2, "band_gap_eV": 0.0, "states_at_fermi_level_per_eV_per_atom": 0.88, "unenhanced_sommerfeld_coefficient_mJ_per_K2_per_mol_of_atoms": 2.08, "density_g_per_cm3": 15.02, "volume_Å3_per_atom": 19.43, "magnetic_order": "none", "formation_energy_with_spin_orbit_eV_per_atom": -0.996, "band_gap_with_spin_orbit_eV": 0.0, "states_at_fermi_level_with_spin_orbit_per_eV_per_atom": 0.89, "dimensions_of_bonding": 3, "is_polar": false, "nearest_neighbours_Å": {"Li–Pt": 2.64, "Pa–Pt": 2.87}, "neighbours": {"Li": "6 Pt (4 at 2.64 and 2 at 2.82 Å) and 6 Pa (4 at 3.29 and 2 at 3.31 Å)", "Pa": "8 Pt (7 at 2.87 to 3.03 and 1 at 3.55 Å), 3 Li (2 at 3.29 and 1 at 3.31 Å) and 2 Pa at 3.72 Å", "Pt1": "2 Li at 2.82 Å, 6 Pa (4 at 2.93 and 2 at 3.55 Å) and 4 Pt at 3.03 Å", "Pt2": "2 Li at 2.64 Å, 5 Pa (3 at 2.87, 1 at 2.88 and 1 at 3.03 Å) and 3 Pt (2 at 3.03 and 1 at 3.11 Å)"}, "lowest_mixture_of_other_formulas": [{"formula": "LiPaPt2", "space_group": "R-3m", "share_of_atoms": 0.667, "formation_energy_eV_per_atom": -0.931, "structure_is_from": "Alexandria"}, {"formula": "PaPt", "space_group": "P2_1/c", "share_of_atoms": 0.333, "formation_energy_eV_per_atom": -0.975, "structure_is_by_analogy": true}], "energy_above_that_mixture_meV_per_atom": -26}, "notes_on_the_results": {"notes": ["The relaxed crystal is itself among the listed phases, one built by analogy with a form of LiHo₂Pt₃.", "No lower state came from starting with parallel or opposed spins."]}, "run_times": {"relaxation_and_ground_state": ["The learned potential PET-MAD, first guess at the structure, which DFT may not use (6 atoms): 15 s on 4 vCPUs (AMD EPYC).", "r²SCAN single point, 11 runs (6 atoms): from 11 s (100 k-points, spin-polarised) to 36 s (864 k-points) on 4 vCPUs (Intel Xeon), summing to 4.2 min.", "r²SCAN single point, 8 runs (12 atoms, spin-polarised, light settings): from 7 s (160 k-points) to 34 s (192 k-points) on 16 vCPUs, summing to 1.9 min.", "r²SCAN relaxation (6 atoms, 360 k-points, 7 steps): 31 s on 16 vCPUs (Intel Xeon).", "r²SCAN single point with band energies (6 atoms, 392 k-points, bands at 514 k-points): 7 s on 16 vCPUs (AMD EPYC).", "r²SCAN single point with density of states (6 atoms, 162 k-points, 1,296-point k-mesh for the density of states): 5 s on 16 vCPUs (AMD EPYC).", "r²SCAN+SOC single point with density of states (6 atoms, 162 k-points, 1,296-point k-mesh for the density of states): 32 s on 16 vCPUs (Intel Xeon).", "Together these used 67 vCPU-minutes."]}}